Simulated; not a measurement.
{"case": "As in place of Si at the interface of GaP on Si(001)", "method": "The results below are calculated by density functional theory, and not measured. Each follows the name of its functional. The learned potential PET-MAD relaxed 135 starting structures. From its lowest and displacements of the best, r²SCAN in our DFT code (PAW, 500 eV, Gaussian smearing of 0.1 eV) relaxed 13 to 0.02 eV/Å on a shifted 3×3 k-mesh, and gave the listed sites' values on 7×7. The cell keeps the clean superlattice's size. HSE06, also in our DFT code, ran on the whole cell at r²SCAN's structures. Its value is its difference from r²SCAN on 3×3, added to r²SCAN's. Taking that on 2×2 instead moves the energies and shifts that are given by up to 0.01 eV. Band edges are the bulk crystal's in the same functional, placed in the cell by the potential at its atoms. For the lower density, only each region's lowest site, and any undistorted rival of a distorted one, were relaxed again by r²SCAN in a wider cell, with spin where they had it and values on 4×4. The meshes leave a change of under about 0.03 eV between the densities unresolved. A site has spin only where a moment is given. Nothing has spin–orbit coupling.", "check_against_measurements": "Eight partition energies, of B, P and As between Si or Ge and SiGe and of Be and Zn at junctions on GaAs and InP, were compared with values worked out from measured concentrations, after scaling to the measured alloy where that differed. r²SCAN had the preferred side right in all eight and missed them by 0.05 eV (root mean square), and HSE06 by 0.07 eV, against 0.12 eV for guessing no preference. Arsenic was tested only against Ge, and the values on Si are means over two ordered alloys, of which that with 25% Ge gave P no preference. No measurement tested the segregation energies to the interface itself, the shifts, the offsets, any interstitial, any other dopant or host, or any other sort of junction.", "numerical_checks": "In 13 cases at such junctions, r²SCAN single points in VASP came within 0.02 eV of our DFT code's for one segregation energy each and any shift, and a finer k-mesh moved those by up to 0.02 eV. A longer search found no lower site for that energy. In eight more, with Li, Na, Cu, Br, Tl, Pb, Sc and Cd, r²SCAN in VASP came within 0.03 eV.", "limits": "This is one ordered interface at 0 K, with one dopant atom in each cell. It has no steps, dislocations, vacancies, clusters or second phases, which can dominate a real sample, and nothing tests whether so much of the dopant would dissolve.", "interface": "Calculated figures here are r²SCAN's, unless another method is named. The cell is a coherent (001) superlattice of 27 Å of Si and 27 Å of GaP, in the diamond and zinc-blende structures, at r²SCAN's lattice constant of Si (a = 5.444 Å). The GaP is compressed by 0.1% in the plane. Each interface has one plane of Si and Ga in a chequered pattern, between a plane of Si and one of P, which keeps it neutral. The atoms and the period were relaxed in r²SCAN from the ideal lattice's sites. No other arrangement was tried, and there are no dislocations.", "definitions": "The segregation energy is that of the cell with As on the lowest site found at the interface, less that with it on the lowest found in one side's interior, both in place of Si. It is negative where the dopant prefers the interface, which reaches from about 3.4 Å under the boundary to 3.4 Å over it. The boundary is the height at which Si, below, meets GaP. The energies in sites count from that lowest site at the interface. Every cell is neutral and has one dopant, so in an interior too the dopants form a sheet. Its carriers can pass to the other side, 1 to 2 nm away, so that reference isn't a bulk crystal's at a set Fermi level. The shift is the rise that the dopant gives to the bands of GaP against those of Si, from the electrostatic potential at each side's deep atoms, followed along its slope to the boundary. Only one of the cell's two interfaces is doped. An offset is the edge of GaP less that of Si. As was also tried as an interstitial, with DFT only where the potential put that near the lowest. Sites that replace different atoms are compared at the chemical potentials that the crystals Si and GaP set. It wasn't tried in place of Ga or P, where it may lie lower.", "dopant_density_in_1e14_per_cm2": 1.69, "segregation_energy_eV": {"from the interior of Si": {"r2SCAN": -0.11, "HSE06": -0.11}}, "band_offset_shift_eV": {"r2SCAN": null, "HSE06": null}, "lowest_site_at_the_interface": {"relaxed_in": "r2SCAN", "place": "the second atomic layer of Si", "sort": "in place of Si", "height_over_the_boundary_A": -1.3, "neighbours": "3 Si at 2.41 to 2.44 Å and 1 Ga at 2.46 Å", "replaces_atom": 73}, "band_offsets_eV": {"r2SCAN": {"clean": {"valence": -0.71, "conduction": 0.36}}, "HSE06": {"clean": {"valence": -0.76, "conduction": 0.32}}}, "at_a_lower_density_in_r2SCAN": {"dopant_density_in_1e14_per_cm2": 0.84, "segregation_energy_eV": {"from the interior of Si": -0.14}, "band_offset_shift_eV": null, "neighbours_at_the_interface": "3 Si at 2.40 to 2.42 Å and 1 Ga at 2.45 Å"}, "sites": [{"relaxed_in": "r2SCAN", "place": "the interior of Si", "sort": "in place of Si", "height_over_the_boundary_A": -15.0, "neighbours": "4 Si at 2.44 Å", "replaces_atom": 33, "counts_as_the_interface": false, "energy_eV": {"r2SCAN": 0.11, "HSE06": 0.11}}, {"relaxed_in": "r2SCAN", "place": "the seventh atomic layer of Si", "sort": "in place of Si", "height_over_the_boundary_A": -8.1, "neighbours": "4 Si at 2.44 Å", "replaces_atom": 53, "counts_as_the_interface": false, "energy_eV": {"r2SCAN": 0.11}}, {"relaxed_in": "r2SCAN", "place": "the third atomic layer of Si", "sort": "in place of Si", "height_over_the_boundary_A": -2.7, "neighbours": "4 Si at 2.43 to 2.45 Å", "replaces_atom": 69, "counts_as_the_interface": true, "energy_eV": {"r2SCAN": 0.2}, "band_offset_shift_eV": {"r2SCAN": null}}, {"relaxed_in": "r2SCAN", "place": "the second atomic layer of Si", "sort": "in place of Si", "height_over_the_boundary_A": -1.3, "neighbours": "3 Si at 2.41 to 2.44 Å and 1 Ga at 2.46 Å", "replaces_atom": 73, "counts_as_the_interface": true, "energy_eV": {"r2SCAN": 0.0, "HSE06": 0.0}, "band_offset_shift_eV": {"r2SCAN": null, "HSE06": null}}, {"relaxed_in": "r2SCAN", "place": "the first atomic layer of Si", "sort": "in place of Si", "height_over_the_boundary_A": 0.0, "neighbours": "2 Si at 2.42 Å and 2 P at 2.45 to 2.47 Å", "replaces_atom": 79, "counts_as_the_interface": true, "energy_eV": {"r2SCAN": 0.8}, "band_offset_shift_eV": {"r2SCAN": null}}], "change_in_an_electrons_potential_energy": {"about": "In r²SCAN, with the dopant on that lowest site: the median over the other atoms in slices of 4 Å, against the deep atoms of Si.", "height_over_the_boundary_A": [-25, -22, -18, -14, -10, -5, -2, 2, 5, 10, 14, 18, 22, 26], "eV": [-0.02, 0.0, 0.02, 0.01, -0.05, -0.19, -0.37, -0.34, -0.25, -0.19, -0.15, -0.11, -0.08, -0.04]}, "why_null": ["For r²SCAN's shift, HSE06's shift, the lower density's shift and a shift in sites: the doped cell has a partly filled band or bent bands, so that the shift depends on where it's read."], "structures": {"about": "Cartesian positions in Å, both relaxed in r²SCAN. The doped one has the lowest site at the interface, and began from PET-MAD's relaxed structure. Atoms count from 1.", "cell": [[7.6995, 0.0, 0.0], [0.0, 7.6995, 0.0], [0.0, 0.0, 54.4692]], "boundary_z": 26.53, "clean": ["Si 1.954 0.000 0.697", "Si 5.804 3.850 0.697", "Si 5.744 0.000 0.697", "Si 1.895 3.850 0.697", "Si 1.924 1.925 2.053", "Si 5.774 5.775 2.053", "Si 1.924 5.775 2.053", "Si 5.774 1.925 2.053", "Si 3.849 1.946 3.414", "Si -0.001 5.796 3.414", "Si 3.849 5.754 3.414", "Si -0.001 1.904 3.415", "Si -0.001 0.000 4.793", "Si 3.849 3.850 4.792", "Si 3.849 0.000 4.757", "Si -0.001 3.850 4.757", "Si 1.932 0.000 6.136", "Si 5.782 3.850 6.136", "Si 5.766 0.000 6.136", "Si 1.917 3.850 6.136", "Si 1.924 1.925 7.497", "Si 5.774 5.775 7.497", "Si 1.924 5.775 7.497", "Si 5.774 1.925 7.497", "Si 3.849 1.928 8.858", "Si -0.001 5.778 8.858", "Si 3.849 5.772 8.858", "Si -0.001 1.922 8.857", "Si -0.001 0.000 10.221", "Si 3.849 3.850 10.221", "Si 3.849 0.000 10.216", "Si -0.001 3.850 10.216", "Si 1.925 0.000 11.580", "Si 5.775 3.850 11.580", "Si 5.773 0.000 11.580", "Si 1.923 3.850 11.580", "Si 1.924 1.925 12.941", "Si 5.774 5.775 12.941", "Si 1.924 5.775 12.941", "Si 5.774 1.925 12.941", "Si 3.849 1.924 14.302", "Si -0.001 5.774 14.302", "Si 3.849 5.775 14.302", "Si -0.001 1.926 14.302", "Si -0.001 0.000 15.661", "Si 3.849 3.850 15.661", "Si 3.848 0.000 15.665", "Si -0.001 3.850 15.665", "Si 1.921 0.000 17.024", "Si 5.771 3.850 17.024", "Si 5.776 0.000 17.024", "Si 1.927 3.850 17.024", "Si 1.924 1.925 18.385", "Si 5.774 5.775 18.385", "Si 1.924 5.775 18.385", "Si 5.773 1.925 18.385", "Si 3.849 1.917 19.746", "Si -0.001 5.767 19.746", "Si 3.849 5.783 19.746", "Si -0.001 1.933 19.746", "Si -0.001 0.000 21.089", "Si 3.849 3.850 21.089", "Si 3.849 0.000 21.125", "Si -0.001 3.850 21.125", "Si 1.903 0.000 22.467", "Si 5.753 3.850 22.467", "Si 5.795 0.000 22.467", "Si 1.945 3.850 22.467", "Si 1.924 1.925 23.829", "Si 5.774 5.774 23.829", "Si 1.924 5.775 23.829", "Si 5.774 1.925 23.829", "Si 3.849 1.894 25.184", "Si 0.000 5.745 25.184", "Si 3.849 5.803 25.184", "Si -0.001 1.954 25.185", "Ga -0.001 0.000 26.506", "Ga 3.849 3.849 26.506", "Si 3.849 -0.001 26.549", "Si 0.000 3.850 26.549", "P 1.971 0.000 27.891", "P 5.821 3.850 27.890", "P 5.727 0.000 27.891", "P 1.877 3.849 27.891", "Ga 1.924 1.924 29.258", "Ga 5.774 5.775 29.259", "Ga 1.925 5.774 29.259", "Ga 5.774 1.925 29.258", "P 3.849 1.945 30.623", "P 0.000 5.795 30.623", "P 3.850 5.754 30.623", "P -0.001 1.904 30.623", "Ga 0.000 0.000 32.006", "Ga 3.849 3.850 32.006", "Ga 3.849 0.000 31.971", "Ga 0.000 3.850 31.971", "P 1.932 0.000 33.353", "P 5.782 3.850 33.353", "P 5.767 0.000 33.353", "P 1.917 3.850 33.353", "Ga 1.925 1.925 34.718", "Ga 5.774 5.775 34.718", "Ga 1.925 5.775 34.718", "Ga 5.774 1.925 34.718", "P 3.850 1.927 36.082", "P 0.000 5.777 36.082", "P 3.849 5.773 36.082", "P 0.000 1.923 36.082", "Ga 0.000 0.000 37.448", "Ga 3.849 3.850 37.448", "Ga 3.850 0.000 37.445", "Ga 0.000 3.850 37.445", "P 1.925 0.000 38.811", "P 5.775 3.850 38.811", "P 5.774 0.000 38.811", "P 1.924 3.850 38.811", "Ga 1.924 1.925 40.176", "Ga 5.774 5.775 40.176", "Ga 1.924 5.775 40.176", "Ga 5.774 1.925 40.176", "P 3.849 1.925 41.540", "P 0.000 5.774 41.540", "P 3.849 5.775 41.540", "P 0.000 1.926 41.540", "Ga -0.001 0.000 42.903", "Ga 3.849 3.850 42.903", "Ga 3.849 0.000 42.906", "Ga 0.000 3.850 42.906", "P 1.922 0.000 44.269", "P 5.772 3.850 44.269", "P 5.776 0.000 44.269", "P 1.926 3.850 44.269", "Ga 1.924 1.925 45.634", "Ga 5.774 5.775 45.634", "Ga 1.924 5.775 45.634", "Ga 5.774 1.925 45.634", "P 3.849 1.918 46.998", "P -0.001 5.767 46.998", "P 3.849 5.783 46.998", "P -0.001 1.933 46.998", "Ga 0.000 0.000 48.345", "Ga 3.849 3.850 48.345", "Ga 3.849 0.000 48.380", "Ga -0.001 3.850 48.380", "P 1.904 0.000 49.728", "P 5.753 3.850 49.728", "P 5.794 0.000 49.728", "P 1.945 3.850 49.728", "Ga 1.924 1.925 51.093", "Ga 5.774 5.775 51.093", "Ga 1.924 5.775 51.093", "Ga 5.774 1.925 51.092", "P 3.849 1.878 52.460", "P -0.001 5.728 52.461", "P 3.849 5.822 52.461", "P -0.001 1.972 52.460", "Ga -0.001 0.001 53.845", "Ga 3.849 3.850 53.845", "Si 3.849 0.000 53.802", "Si -0.001 3.850 53.802"], "doped": ["Si 1.968 0.016 0.707", "Si 5.818 3.866 0.707", "Si 5.758 0.016 0.707", "Si 1.909 3.866 0.707", "Si 1.938 1.942 2.062", "Si 5.788 5.791 2.062", "Si 1.938 5.791 2.062", "Si 5.788 1.942 2.062", "Si 3.863 1.963 3.423", "Si 0.013 5.813 3.423", "Si 3.863 5.771 3.423", "Si 0.013 1.921 3.423", "Si 0.014 0.018 4.800", "Si 3.863 3.867 4.800", "Si 3.863 0.018 4.765", "Si 0.014 3.867 4.765", "Si 1.946 0.019 6.143", "Si 5.796 3.868 6.143", "Si 5.780 0.019 6.143", "Si 1.931 3.868 6.143", "Si 1.939 1.944 7.503", "Si 5.788 5.793 7.503", "Si 1.939 5.793 7.503", "Si 5.788 1.944 7.503", "Si 3.863 1.947 8.863", "Si 0.014 5.797 8.863", "Si 3.863 5.791 8.863", "Si 0.014 1.941 8.863", "Si 0.014 0.020 10.226", "Si 3.863 3.870 10.226", "Si 3.863 0.020 10.221", "Si 0.014 3.870 10.221", "Si 1.939 0.021 11.584", "Si 5.789 3.871 11.584", "Si 5.788 0.021 11.584", "Si 1.937 3.871 11.583", "Si 1.939 1.946 12.944", "Si 5.789 5.795 12.944", "Si 1.938 5.795 12.944", "Si 5.789 1.946 12.944", "Si 3.863 1.947 14.303", "Si 0.014 5.795 14.305", "Si 3.863 5.797 14.304", "Si 0.014 1.947 14.304", "Si 0.014 0.022 15.663", "Si 3.863 3.872 15.663", "Si 3.863 0.022 15.665", "Si 0.014 3.871 15.667", "Si 1.937 0.023 17.024", "Si 5.786 3.872 17.025", "Si 5.790 0.023 17.024", "Si 1.941 3.872 17.026", "Si 1.939 1.947 18.385", "Si 5.789 5.798 18.384", "Si 1.938 5.798 18.384", "Si 5.788 1.947 18.385", "Si 3.864 1.939 19.746", "Si 0.014 5.794 19.746", "Si 3.864 5.803 19.742", "Si 0.013 1.955 19.745", "Si 0.013 0.030 21.096", "Si 3.863 3.873 21.087", "Si 3.863 0.019 21.121", "Si 0.013 3.869 21.123", "Si 1.923 0.010 22.467", "Si 5.766 3.882 22.464", "Si 5.803 0.010 22.468", "Si 1.961 3.882 22.464", "Si 1.881 1.949 23.796", "Si 5.801 5.794 23.837", "Si 1.927 5.794 23.836", "Si 5.846 1.949 23.797", "As 3.863 1.918 25.212", "Si 0.014 5.762 25.206", "Si 3.864 5.826 25.165", "Si 0.014 1.968 25.223", "Ga 0.015 0.008 26.533", "Ga 3.864 3.952 26.591", "Si 3.864 -0.042 26.611", "Si 0.014 3.868 26.571", "P 1.985 0.011 27.922", "P 5.843 3.852 27.925", "P 5.744 0.011 27.921", "P 1.885 3.852 27.925", "Ga 1.941 1.930 29.304", "Ga 5.784 5.782 29.297", "Ga 1.945 5.782 29.297", "Ga 5.788 1.930 29.303", "P 3.865 1.953 30.660", "P 0.014 5.802 30.654", "P 3.864 5.763 30.656", "P 0.015 1.911 30.657", "Ga 0.015 0.006 32.042", "Ga 3.865 3.859 32.044", "Ga 3.865 0.008 32.010", "Ga 0.015 3.858 32.008", "P 1.946 0.008 33.384", "P 5.798 3.858 33.384", "P 5.783 0.008 33.384", "P 1.932 3.858 33.384", "Ga 1.940 1.933 34.751", "Ga 5.790 5.783 34.751", "Ga 1.939 5.783 34.751", "Ga 5.790 1.933 34.752", "P 3.865 1.936 36.111", "P 0.015 5.786 36.111", "P 3.865 5.782 36.111", "P 0.015 1.932 36.111", "Ga 0.014 0.010 37.479", "Ga 3.864 3.859 37.478", "Ga 3.864 0.009 37.475", "Ga 0.014 3.859 37.475", "P 1.940 0.010 38.837", "P 5.789 3.860 38.837", "P 5.788 0.010 38.837", "P 1.939 3.860 38.837", "Ga 1.939 1.936 40.203", "Ga 5.788 5.785 40.203", "Ga 1.939 5.785 40.203", "Ga 5.788 1.936 40.203", "P 3.864 1.936 41.563", "P 0.014 5.786 41.563", "P 3.864 5.787 41.563", "P 0.014 1.937 41.563", "Ga 0.013 0.012 42.927", "Ga 3.863 3.862 42.927", "Ga 3.863 0.012 42.930", "Ga 0.014 3.862 42.930", "P 1.936 0.013 44.289", "P 5.786 3.862 44.289", "P 5.790 0.013 44.289", "P 1.941 3.862 44.289", "Ga 1.938 1.938 45.654", "Ga 5.788 5.787 45.654", "Ga 1.938 5.787 45.654", "Ga 5.788 1.938 45.654", "P 3.863 1.931 47.016", "P 0.013 5.780 47.015", "P 3.863 5.796 47.015", "P 0.013 1.946 47.016", "Ga 0.013 0.014 48.363", "Ga 3.863 3.863 48.363", "Ga 3.863 0.014 48.398", "Ga 0.013 3.863 48.398", "P 1.918 0.014 49.742", "P 5.767 3.864 49.742", "P 5.808 0.014 49.742", "P 1.959 3.864 49.742", "Ga 1.938 1.940 51.107", "Ga 5.788 5.789 51.107", "Ga 1.938 5.789 51.107", "Ga 5.788 1.940 51.107", "P 3.863 1.894 52.472", "P 0.013 5.743 52.472", "P 3.863 5.837 52.472", "P 0.013 1.987 52.472", "Ga 0.013 0.016 53.857", "Ga 3.863 3.865 53.857", "Si 3.863 0.016 53.813", "Si 0.013 3.865 53.813"]}, "run_times": ["r²SCAN relaxation in our DFT code, 17 runs (160 to 320 atoms): 74 to 409 s each on 16 vCPUs (AMD EPYC).", "search of the dopant's sites with the learned potential PET-MAD (160 atoms): 210 s on 16 vCPUs (Intel Xeon).", "r²SCAN single point in our DFT code, 17 runs (160 atoms): 34 to 1,004 s each on 16 vCPUs (AMD EPYC, Intel Xeon).", "run in our DFT code that needed a larger machine (160 atoms): 222 s on 16 vCPUs (AMD EPYC).", "HSE06 single point in our DFT code (160 atoms): 172 s on 60 vCPUs (Intel Xeon).", "HSE06 single point in our DFT code, 2 runs (160 atoms): 224 to 228 s each on 32 vCPUs (AMD EPYC).", "HSE06 single point in our DFT code, 3 runs (160 atoms): 110 to 215 s each on 16 vCPUs (AMD EPYC).", "r²SCAN single point in our DFT code (320 atoms): 264 s on 60 vCPUs (Intel Xeon).", "r²SCAN single point in our DFT code, 2 runs (320 atoms): 503 to 537 s each on 32 vCPUs (AMD EPYC).", "r²SCAN band edges of a bulk crystal in our DFT code, 4 runs (2 atoms): 4 to 9 s each on 16 vCPUs (AMD EPYC).", "HSE06 band edges of a bulk crystal in our DFT code, 2 runs (2 atoms): 6 to 13 s each on 16 vCPUs (AMD EPYC)."]}